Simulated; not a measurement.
{"formula": "RbCuInBr6", "space_group": "P1", "property": "refractive index and optical absorption", "method": {"name": "r²SCAN+rVV10 by independent particles, moved to HSE06's gap, without excitons, local fields, phonons or spin–orbit coupling", "program": "dft", "known_error": "We have no test on magnets, and in our tests on 54 other crystals with direct gaps over 1.2 eV, it missed the refractive index measured below the gap by 3% on average."}, "notes": ["Spin–orbit coupling, which is left out, may change the gap and this spectrum.", "The onsets share the error of HSE06's gap. In our tests on 44 magnetic insulators of 3d metals, HSE06 missed the measured gap, mostly an edge of absorption, by 0.7 eV on average, and was usually too wide.", "The remaining notes are on the crystal's structure and ground state.", "Without a U, the gap in r²SCAN+rVV10 of a compound with moments on an open d shell can be several times too narrow.", "r²SCAN+rVV10 can choose the wrong magnetic order, or give one to a crystal that really has none."], "caution": "Some of these results are doubtful; see the notes after them.", "values": {"refractive_index_at_long_wavelengths": 1.94, "electronic_permittivity": 3.75, "refractive_index_at_589_nm": 2.33, "refractive_index_at_589_nm_by_polarisation": {"at 8° from c": 2.04, "at 36° from b": 2.27, "at 13° from a": 2.63}, "birefringence_at_long_wavelengths": 0.172, "birefringence_at_589_nm": 0.587, "abbe_number": null, "onset_of_direct_absorption_at_1_per_μm_eV": 2.15, "onset_above_band_gap_eV": 0.1, "onset_of_direct_absorption_at_10_per_μm_eV": 2.16, "direct_absorption_at_589_nm_per_μm": 0, "efficiency_of_an_ideal_solar_cell_0.5_μm_thick_by_direct_absorption_percent": 16.7}, "structure": {"cell": {"a": 6.63, "b": 6.693, "c": 7.114, "alpha": 93.89, "beta": 97.98, "gamma": 110.38}, "sites": [["Rb", "1a", 0, 0, 0], ["Cu", "1a", 0.2158, 0.6823, 0.5517], ["In", "1a", 0.5947, 0.3667, 0.493], ["Br", "1a", 0.2749, 0.4637, 0.2872], ["Br", "1a", 0.337, 0.0629, 0.6822], ["Br", "1a", 0.5208, 0.6424, 0.7584], ["Br", "1a", 0.5732, 0.0805, 0.2241], ["Br", "1a", 0.89, 0.7044, 0.3618], ["Br", "1a", 0.9475, 0.4145, 0.7459]], "relaxed_in": "r²SCAN+rVV10", "starting_structure": "a calculated one from the Alexandria database"}, "ground_state": {"method": "r²SCAN+rVV10", "program": "dft", "energy_above_hull_meV_per_atom": 49, "magnetic_order": "antiferromagnetic"}, "notes_on_the_results": {"notes": ["Every transition is moved up by 1.19 eV, which makes the least direct gap 2.15 eV, as in HSE06. The band gap in HSE06 is 2.05 eV, and without phonons nothing is absorbed between the two.", "The transition across r²SCAN+rVV10's least direct gap is weak: its Kane energy 2|p|²/m is 0.04 eV, as a mean over polarisations. No transition at that point up to 3.0 eV higher has a mean Kane energy of 1 eV. But absorption is strong just above that gap, so the transition across the least direct gap doesn't describe the edge.", "Up to 9 eV, the mean ε₂, smoothed by 0.1 eV, has peaks of 1.6 at 2.5 eV, 1.9 at 4.8 eV and 1.7 at 6.3 eV.", "The mean index doesn't rise from 656 nm to 486, where it is 2.09 and 2.05, so it has no Abbe number.", "Sunlight (AM1.5G) offers 13.4 mA/cm² above the band gap of 2.05 eV, of which a film 500 nm thick on a mirror, with no reflection at its front, absorbs 10.4 by direct transitions. With only the radiative loss of a perfect absorber with that gap, a film's efficiency would be 16.7%. That is as uncertain as the absorption near the edge.", "The shift exceeds the gap that it corrects, so the strength of the absorption near the edge is uncertain. Where that absorption is strong, the index is uncertain too, even at long wavelengths. In a magnet one shift for all transitions is crude, and those within an ion's own shell, which colour many such crystals, are missing.", "The remaining notes are on the crystal's structure and ground state.", "The crystal's relaxation moved far from the starting structure."]}, "run_times": {"this_property": ["HSE06 single point with band energies (18 atoms, 18 k-points, bands at 6 k-points, spin-polarised): 48 s on 32 vCPUs (Intel Xeon).", "r²SCAN+rVV10 single point with independent-particle optics (18 atoms, 72 k-points, 184 bands, k·p interpolation between the k-points, spin-polarised): 3.1 min on 16 vCPUs (Intel Xeon).", "r²SCAN+rVV10 single point with independent-particle optics (18 atoms, 72 k-points, 1 k-point for the optics, 30 empty bands, spin-polarised): 2.0 min on 16 vCPUs (Intel Xeon).", "Together these used 1.8 vCPU-hours."]}}